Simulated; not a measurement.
{"formula": "CeIr2B2C", "space_group": "I4/mmm", "property": "magnetic ground state among collinear orders", "method": {"name": "r²SCAN", "program": "dft", "known_error": "On compounds of Ce, Yb and the actinides in our tests, it told rightly whether a magnet has a net moment or is an antiferromagnet in 29 of 41, and gave moments to 30 of 43 that have no magnetic order."}, "notes": ["The moments are spins alone, and a site's is that within a sphere whose radius is about 0.4 of its atom's shortest bond.", "The values with spin–orbit coupling rest on a further run, with no atom moved and the spins started along c. All the others leave it out.", "r²SCAN leaves the 4f electron of trivalent Ce at the Fermi level, which can make an insulator a metal. A partly filled 4f shell has several states in r²SCAN, and a calculation can end in one that is up to 0.1 eV per atom above the lowest.", "The moment on Ce is the spin alone, without the orbital moment, which opposes the spin and is usually larger."], "caution": "Some of these results are doubtful; see the notes after them.", "values": {"magnetic_order": "antiferromagnetic", "kind_of_order_is_decided_in_this_method": true, "net_moment_μB_per_formula_unit": 0.0, "site_moments_μB": {"Ce": [0.46, -0.46]}, "with_spin_orbit": {"sizes_of_spin_moments_μB": {"Ce": 0.4}}, "without_it_on_the_same_k_points": {"sizes_of_spin_moments_μB": {"Ce": 0.46}}, "list_of_orders": [{"order": "the ground state's order (spins opposed in all of the Ce–Ce pairs at 3.84 Å and half at 5.84 Å)", "energy_meV_per_magnetic_atom": -5.2}, {"order": "spins opposed in none of the Ce–Ce pairs at 3.84 Å and all at 5.84 Å", "energy_meV_per_magnetic_atom": -0.7}, {"order": "parallel spins", "energy_meV_per_magnetic_atom": 0}, {"order": "spins opposed in half of the Ce–Ce pairs at 3.84 Å and half at 5.84 Å", "energy_meV_per_magnetic_atom": 4.6}]}, "structure": {"cell": {"a": 3.843, "c": 10.332}, "sites": [["Ce", "2a", 0, 0, 0], ["Ir", "4d", 0, 0.5, 0.25], ["B", "4e", 0, 0, 0.3532], ["C", "2b", 0, 0, 0.5]], "relaxed_in": "r²SCAN", "starting_structure": "a measured one from the Crystallography Open Database"}, "ground_state": {"method": "r²SCAN", "program": "dft", "energy_above_hull_meV_per_atom": 4}, "notes_on_the_results": {"notes": ["By their coarse meshes of k-points, the list's energies can be several meV off.", "Spins are opposed in all of the Ce–Ce pairs at 3.84 Å and in none at 5.43 Å. The spins form alternating (110) layers, 2.7 Å apart. DFT often gives a metal weak moments that the real one lacks, so this one's may not be real.", "This is the lowest state found from five collinear starts. The list's distances and energies, per Ce, are from rougher runs with fewer k-points, on the structure relaxed from parallel spins. With the full k-points, and relaxed only where that promised a gain, this state lies 8.9 meV per Ce below parallel spins. Relaxing this order promised next to no gain, so its structure is the one to which the parallel start relaxed. The list leaves out the state without moments, which lies at +11.7."]}}